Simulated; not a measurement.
{"formula": "KSrYWO6", "space_group": "F-43m", "property": "relaxed structure and formation energy", "method": {"name": "r²SCAN", "program": "dft", "known_error": "On oxides and halides in our tests, it missed measured formation enthalpies by 0.07 eV per atom and volumes by 1% on average. Its competing phases and elements may have used any of our builds. Put on one zero, their energies agreed within 0.13 meV per atom in nine of ten, but about one magnetic run in fifty ended in another state."}, "notes": ["A learned potential took the relaxation's first steps, and DFT finished it. No distortion of lower symmetry was looked for, except any that an order of spins or orbitals brings, so the crystal may be unstable against one.", "The values with spin–orbit coupling rest on a further run, with no atom moved. All the others leave it out.", "The hull is built from a list of measured and predicted phases of these elements, in the same method. Most of those were relaxed by a learned potential and then loosely by DFT, which in a few left the potential's cell as it was.", "In our tests the cohesive energies of 22 transition metals missed by 0.4 eV per atom on average, and a compound carries its elements' errors in proportion.", "Our list of phases has no other structure of this formula, so none was compared.", "The relaxed crystal is itself among the listed phases, one from the Materials Project.", "The gap in r²SCAN is typically 20 to 30% too narrow, by our tests."], "values": {"formation_energy_eV_per_atom": -2.958, "energy_above_hull_meV_per_atom": 28, "cohesive_energy_eV_per_atom": 6.14, "band_gap_eV": 2.99, "gap_is_direct": false, "least_direct_gap_eV": 3.03, "density_g_per_cm3": 5.81, "volume_Å3_per_atom": 14.16, "magnetic_order": "none", "formation_energy_with_spin_orbit_eV_per_atom": -2.953, "band_gap_with_spin_orbit_eV": 2.91, "least_direct_gap_with_spin_orbit_eV": 2.91, "dimensions_of_bonding": 3, "is_polar": false, "nearest_neighbours_Å": {"W–O": 1.92, "Y–O": 2.22, "K–O": 2.93, "Sr–O": 2.93}, "neighbours": {"K": "12 O at 2.93 Å [KO₁₂ cuboctahedron]", "Sr": "12 O at 2.93 Å [SrO₁₂ cuboctahedron]", "Y": "6 O at 2.22 Å [YO₆ octahedron]", "W": "6 O at 1.92 Å [WO₆ octahedron]", "O": "1 W at 1.92 Å, 1 Y at 2.22 Å, 2 Sr at 2.93 Å and 2 K at 2.93 Å"}, "shortest_distances_of_other_pairs_Å": {"K–Y": 3.58, "K–W": 3.58, "Sr–Y": 3.58, "Sr–W": 3.58}, "lowest_mixture_of_other_formulas": [{"formula": "Sr2WO5", "space_group": "C2/m", "share_of_atoms": 0.4, "formation_energy_eV_per_atom": -2.97, "structure_is_from": "our own calculations"}, {"formula": "K2WO4", "space_group": "C2/m", "share_of_atoms": 0.35, "formation_energy_eV_per_atom": -2.372, "structure_is_from": "the Materials Project"}, {"formula": "Y2O3", "space_group": "Ia-3", "share_of_atoms": 0.25, "formation_energy_eV_per_atom": -3.871, "structure_is_from": "the Materials Project"}], "energy_above_that_mixture_meV_per_atom": 28}, "structure": {"cell": {"a": 8.275}, "sites": [["K", "4a", 0, 0, 0], ["Sr", "4b", 0.5, 0.5, 0.5], ["Y", "4c", 0.25, 0.25, 0.25], ["W", "4d", 0.75, 0.75, 0.75], ["O", "24g", 0.5182, 0.25, 0.25]], "relaxed_in": "r²SCAN", "before_relaxation": {"source": "a calculated one from the Materials Project", "space_group": "F-43m", "cell": {"a": 8.387}, "sites": [["K", "4a", 0, 0, 0], ["Sr", "4b", 0.5, 0.5, 0.5], ["Y", "4c", 0.25, 0.25, 0.25], ["W", "4d", 0.75, 0.75, 0.75], ["O", "24g", 0.5172, 0.25, 0.25]]}}, "notes_on_the_results": {"notes": ["Through its 12 O, Sr shares faces with 4 Y and 4 W, and corners with 12 Sr. Through its 6 O, Y shares faces with 4 Sr, and corners with 6 W. Through its 6 O, W shares faces with 4 Sr, and corners with 6 Y. That count leaves out K.", "The formation energy is relative to bcc K, fcc Sr (ferromagnetic in r²SCAN, unlike the real metal; the moments lower that metal by about 8 meV per Sr atom), hcp Y (ferromagnetic in r²SCAN, unlike the real metal; the moments lower that metal by about 40 meV per Y atom), bcc W and O₂ molecules.", "No moments survive from a start with parallel spins.", "The band gap is indirect, from Γ to X. The least direct gap lies at a point near k = (0.57, 0, 0). Here k is in the reciprocal axes of the conventional cell."]}, "run_times": {"relaxation_and_ground_state": ["The learned potential PET-MAD, first guess at the structure, which DFT may not use (10 atoms): 13 s on 4 vCPUs (AMD EPYC).", "r²SCAN single point, 3 runs (10 atoms): from 11 s (4×4×4 k-mesh, spin-polarised) to 11 s (4×4×4 k-mesh) on 4 vCPUs (Intel Xeon), summing to 33 s.", "r²SCAN relaxation (10 atoms, 4×4×4 k-mesh, 4 steps): 5 s on 4 vCPUs (Intel Xeon 6975P-C).", "r²SCAN single point with band energies, 2 runs (10 atoms, 4×4×4 k-mesh): 6 s (bands at 33 k-points) and 28 s (bands at 17 k-points) on 4 vCPUs.", "r²SCAN+SOC single point with band energies (10 atoms, 4×4×4 k-mesh, bands at 7 k-points): 28 s on 4 vCPUs (Intel Xeon).", "Together these used 7.5 vCPU-minutes."]}}